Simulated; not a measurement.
{"formula": "Ba2Fe2OS2F2", "space_group": "I4/mmm", "property": "dielectric response", "method": {"name": "r²SCAN finite displacements for the vibrations and the Born charges, by forces and Berry phases, and HSE06 perturbation theory for the electronic permittivity, at 0 K, in its magnetic order and averaged over that order's domains", "program": "dft", "known_error": "In our tests of this method on magnetic insulators in which HSE06 gave a value, most of them with a U, the electronic permittivity was typically 5% from the measured one (12 crystals, whose mean errors reached 10%), and the static one typically 7% (15, many measured at room temperature, whose mean errors reached 21%)."}, "notes": ["Perturbation theory here doesn't take r²SCAN with spin, so the electronic permittivity is HSE06's, on the same structure.", "The indices and the reflectance, at normal incidence, hold well below the gap and above the vibrations, and the polarisability is by Clausius and Mossotti's relation. A single permittivity is a mean over directions, and the single index and the reflectance follow from the mean electronic permittivity. The principal indices are listed lowest first, and the birefringence is their spread.", "Tensors have x along a and y in the plane of a and b, and a Born tensor is that of the atom at its site's listed position, with a row for each direction of the field.", "The listed frequencies are harmonic, at Γ and transverse, with each degenerate set given once. Stability away from Γ wasn't calculated.", "The remaining notes are on the crystal's structure and ground state.", "r²SCAN can choose the wrong magnetic order, or give one to a crystal that really has none.", "r²SCAN puts the magnetic metals Cr, Fe and Co too low in energy beside many of their compounds, so this crystal's energy above the hull may be too high."], "caution": "Some of these results are doubtful; see the notes after them.", "structure": {"cell": {"a": 4.106, "c": 19.222}, "sites": [["Ba", "4e", 0, 0, 0.1659], ["Fe", "4c", 0, 0.5, 0], ["O", "2a", 0, 0, 0], ["S", "4e", 0, 0, 0.4147], ["F", "4d", 0, 0.5, 0.25]], "relaxed_in": "r²SCAN", "starting_structure": "a measured one from the Crystallography Open Database"}, "values": {"static_permittivity": 15.2, "electronic_permittivity": 4.38, "ionic_permittivity": 10.8, "refractive_index": 2.09, "principal_refractive_indices": [1.953, 2.16, 2.16], "birefringence": 0.207, "reflectance_below_the_gap": 0.125, "electronic_polarisability_Å3_per_formula_unit": 20.5, "static_permittivity_tensor": [[16.4, 0, 0], [0, 16.4, 0], [0, 0, 12.7]], "electronic_permittivity_tensor": [[4.66, 0, 0], [0, 4.66, 0], [0, 0, 3.81]], "born_charges_e": [{"site": "Ba", "mean": 2.93, "tensor": [[2.64, 0, 0], [0, 2.64, 0], [0, 0, 3.49]]}, {"site": "Fe", "mean": 2.09, "tensor": [[2.87, 0, 0], [0, 2.61, 0], [0, 0, 0.78]]}, {"site": "O", "mean": -2.7, "tensor": [[-3.58, 0, 0], [0, -3.58, 0], [0, 0, -0.96]]}, {"site": "S", "mean": -1.99, "tensor": [[-2.25, 0, 0], [0, -2.25, 0], [0, 0, -1.47]]}, {"site": "F", "mean": -1.67, "tensor": [[-1.34, 0, 0], [0, -1.34, 0], [0, 0, -2.32]]}], "infrared_active_frequencies_cm-1": [74, 96, 153, 191, 202, 210, 265, 324, 402], "permittivity_that_each_adds": [0.22, 1.32, 3.59, 2.02, 1.25, 1.21, 0.24, 0.16, 0.79], "other_optical_frequencies_cm-1": [83, 100, 149, 182, 215, 280, 280], "highest_polar_longitudinal_frequency_cm-1": 475}, "ground_state": {"method": "r²SCAN", "program": "dft", "energy_above_hull_meV_per_atom": 39, "magnetic_order": "antiferromagnetic"}, "notes_on_the_results": {"notes": ["Of the 10.8 that the ions add to the mean permittivity, 3.59 comes from the vibration at 153 cm⁻¹ (kinetic energy 64% Fe and 26% S), 2.02 from that at 191 cm⁻¹ (53% S and 45% Fe) and 1.32 from that at 96 cm⁻¹ (38% Ba, 33% Fe, 14% S and 14% O). The lowest vibration that adds 0.1 or more is at 74 cm⁻¹ (61% Fe and 29% Ba), and adds 0.22. The polar vibrations' mean frequency, weighted by what each adds and taken over inverse squares, is 153 cm⁻¹.", "The lowest optical vibration's kinetic energy is 61% Fe and 29% Ba, and the highest one's 88% O.", "Where the gap without exact exchange is narrow or closed, as it is here, HSE06's electronic permittivity can be far off.", "Whether it has a gap depends on its magnetic state, since it is a metal in at least one other that was tried.", "The structure's symmetry forbids piezoelectricity.", "For comparison, the crystal was relaxed again and calculated wholly in PBEsol, with a U of 3.5 eV on Fe. Its volume there is 2.2% smaller. Its gap on the k-mesh is then 2.03 eV. That gives a mean electronic permittivity of 5.10 and a static one of 14.7, with the lowest vibration at 79 cm⁻¹. That relaxation, and any run in PBEsol with phonons or Berry phases, count in this record's times, but not in its values.", "The remaining notes are on the crystal's structure and ground state.", "Without a U, the gap in r²SCAN of a compound with moments on an open d shell can be several times too narrow."]}, "run_times": {"this_property": ["r²SCAN finite-difference Γ-point phonons with their ground state (36 atoms, 75 k-points, spin-polarised): 62 min on 16 vCPUs (AMD EPYC).", "r²SCAN single point with Berry-phase polarisation, 35 runs (36 atoms, 100 k-points, spin-polarised): 61 s to 3.5 min each on 16 vCPUs (AMD EPYC), summing to 81 min.", "HSE06 single point (36 atoms, 18 k-points, spin-polarised): 2.2 min on 16 vCPUs (AMD EPYC).", "HSE06 DFPT permittivity and Born charges with their ground state (36 atoms, 18 k-points, further k-points of its own for the field's response, spin-polarised): 12 min on 32 vCPUs (AMD EPYC).", "PBEsol+U single point, 3 runs (36 atoms, spin-polarised): from 12 s (18 k-points) to 24 s (75 k-points) on 16 vCPUs (AMD EPYC), summing to 52 s.", "PBEsol+U search for the lowest filling of the orbitals (36 atoms, 9 k-points, spin-polarised, light settings): 2.3 min on 4 vCPUs (AMD EPYC).", "PBEsol+U relaxation (36 atoms, 18 k-points, spin-polarised, 6 steps): 30 s on 16 vCPUs (AMD EPYC).", "PBEsol+U single point with band energies, 3 runs (36 atoms, 75 k-points, spin-polarised): from 40 s (bands at 10 k-points) to 67 s (bands at 61 k-points) on 16 vCPUs (AMD EPYC), summing to 2.9 min.", "PBEsol+U DFPT Γ-point phonons, permittivity and Born charges with their ground state (36 atoms, 32 k-points, further k-points of its own for the field's response, spin-polarised): 6.5 min on 16 vCPUs (AMD EPYC).", "Together these used 48 vCPU-hours."]}}